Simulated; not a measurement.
{"formula": "RhPt6Al", "space_group": "P4/mmm", "property": "relaxed structure and formation energy", "method": {"name": "r²SCAN", "program": "our DFT code", "known_error": "On alloys and other crystals with few anions or none in our tests, it missed measured formation enthalpies by 0.05 eV per atom and volumes by 1.5% on average. Its competing phases and elements may have used any of our builds. Put on one zero, their energies agreed within 0.13 meV per atom in nine of ten, but about one magnetic run in fifty ended in another state."}, "notes": ["A learned potential took the relaxation's first steps, and DFT finished it. No distortion of lower symmetry was looked for, except any that an order of spins or orbitals brings, so the crystal may be unstable against one.", "The values with spin–orbit coupling rest on a further run, with no atom moved and the spins started along c. All the others leave it out. In our tests on six compounds, our DFT code and VASP differed by 0.01 eV per atom on average in the coupling's effect on the formation energy.", "The hull is built from a list of measured and predicted phases of these elements, in the same method. Most of those were relaxed by a learned potential and then loosely by DFT, which in a few left the potential's cell as it was.", "In our tests the cohesive energies of 22 transition metals missed by 0.4 eV per atom on average, and a compound carries its elements' errors in proportion.", "The states at the Fermi level are averaged over about 0.1 eV.", "A label such as Pt1 counts that element's sites, in the structure's order.", "The formation energy is relative to fcc Rh, fcc Pt and fcc Al.", "Our list of phases has no other structure of this formula, so none was compared.", "The magnetic orders were compared without spin–orbit coupling, which is strong on Rh, and can change which is lowest.", "r²SCAN can give a metal moments that are too large, or that the real one lacks, and can choose the wrong order."], "caution": "Some of these results are doubtful; see the notes after them.", "values": {"formation_energy_eV_per_atom": -0.343, "energy_above_hull_meV_per_atom": 38, "cohesive_energy_eV_per_atom": 5.73, "band_gap_eV": 0.0, "states_at_fermi_level_per_eV_per_atom": 1.07, "unenhanced_sommerfeld_coefficient_mJ_per_K2_per_mol_of_atoms": 2.53, "density_g_per_cm3": 18.12, "volume_Å3_per_atom": 14.9, "magnetic_order": "ferromagnetic", "kind_of_order_is_decided_in_this_method": false, "net_moment_μB_per_formula_unit": 2.33, "formation_energy_with_spin_orbit_eV_per_atom": -0.331, "band_gap_with_spin_orbit_eV": 0.0, "states_at_fermi_level_with_spin_orbit_per_eV_per_atom": 1.08, "dimensions_of_bonding": 3, "is_polar": false, "nearest_neighbours_Å": {"Pt–Al": 2.74, "Pt–Pt": 2.74, "Rh–Pt": 2.76}, "neighbours": {"Rh": "12 Pt (4 at 2.76 and 8 at 2.78 Å) [cuboctahedron]", "Pt1": "4 Rh at 2.76 Å and 8 Pt at 2.78 Å [cuboctahedron]", "Pt2": "8 Pt at 2.74 Å and 4 Al at 2.76 Å [cuboctahedron]", "Pt3": "8 Pt (2 at 2.74, 4 at 2.76 and 2 at 2.78 Å), 2 Al at 2.74 Å and 2 Rh at 2.78 Å [cuboctahedron]", "Al": "12 Pt (8 at 2.74 and 4 at 2.76 Å) [cuboctahedron]"}, "shortest_distances_of_other_pairs_Å": {"Rh–Al": 3.9, "Rh–Rh": 3.91, "Al–Al": 3.91}, "lowest_mixture_of_other_formulas": [{"formula": "Pt3Al", "space_group": "P4/mbm", "share_of_atoms": 0.4, "formation_energy_eV_per_atom": -0.736, "structure_is_from": "the Materials Project"}, {"formula": "RhPt2", "space_group": "Immm", "share_of_atoms": 0.375, "formation_energy_eV_per_atom": -0.028, "structure_is_from": "Alexandria"}, {"formula": "Pt8Al", "space_group": "I4/mmm", "share_of_atoms": 0.225, "formation_energy_eV_per_atom": -0.34, "structure_is_from": "OQMD"}], "energy_above_that_mixture_meV_per_atom": 38}, "structure": {"cell": {"a": 3.908, "c": 7.802}, "sites": [["Rh", "1a", 0, 0, 0], ["Pt", "1c", 0.5, 0.5, 0], ["Pt", "1d", 0.5, 0.5, 0.5], ["Pt", "4i", 0, 0.5, 0.2536], ["Al", "1b", 0, 0, 0.5]], "relaxed_in": "r²SCAN", "before_relaxation": {"source": "a calculated one from the Alexandria database", "space_group": "P4/mmm", "cell": {"a": 3.923, "c": 7.904}, "sites": [["Rh", "1a", 0, 0, 0], ["Pt", "1c", 0.5, 0.5, 0], ["Pt", "1d", 0.5, 0.5, 0.5], ["Pt", "4i", 0, 0.5, 0.2547], ["Al", "1b", 0, 0, 0.5]]}}, "notes_on_the_results": {"notes": ["The magnetic order is undecided, since the lowest states are too close to rank with confidence."]}, "run_times": {"relaxation_and_ground_state": ["The learned potential PET-MAD, first guess at the structure, which DFT may not use (8 atoms): 10 s on 4 vCPUs (Intel Xeon).", "Our DFT code, r²SCAN single point, 12 runs: from 8 s (8 atoms, 294 k-points, light settings) to 28 s (8 atoms, 800 k-points, spin-polarised) on 4 vCPUs (AMD EPYC), summing to 3.6 min.", "Our DFT code, r²SCAN single point, 5 runs (spin-polarised): from 13 s (16 atoms, 150 k-points, light settings) to 59 s (32 atoms, 200 k-points) on 16 vCPUs (AMD EPYC), summing to 2.2 min.", "Our DFT code, r²SCAN relaxation, 6 runs (spin-polarised, 4 steps): from 12 s (8 atoms, 294 k-points) to 74 s (32 atoms, 200 k-points) on 16 vCPUs (AMD EPYC), summing to 3.5 min.", "Our DFT code, r²SCAN single point with band energies (8 atoms, 800 k-points, bands at 186 k-points, spin-polarised): 19 s on 16 vCPUs (AMD EPYC).", "Our DFT code, r²SCAN single point with density of states, 2 runs (8 atoms, 144 k-points, 1,152-point k-mesh for the density of states, spin-polarised): 19 s each on 4 vCPUs (AMD EPYC).", "Our DFT code, r²SCAN+SOC single point with density of states (8 atoms, 144 k-points, 1,152-point k-mesh for the density of states): 26 s on 16 vCPUs (AMD EPYC).", "Together these used 2.0 vCPU-hours."]}}